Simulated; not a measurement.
{"formula": "KLiBaH4", "space_group": "Cmcm", "property": "spin–orbit splittings at the band edges", "method": {"name": "r²SCAN with spin–orbit coupling", "program": "dft", "known_error": "In our tests on 11 semiconductors with no atom heavier than tellurium, r²SCAN's split-off energies were typically 5% under the measured ones (in Carrier and Wei, arXiv:cond-mat/0403409), while its gaps are usually too narrow, and its spin splittings have had only one test against measurement (Sakano et al., arXiv:1205.3005)."}, "notes": ["The bands, and so the gap, were made self-consistent with spin–orbit coupling, with no atom moved.", "The crystal has an inversion, which with time reversal keeps every level twofold, so no band's spins are split.", "Coordinates of k are in the reciprocal axes of the conventional cell.", "The remaining notes are on the crystal's structure and ground state.", "The gap in r²SCAN is typically 20 to 30% too narrow, by our tests."], "values": {"r²SCAN_gap_without_the_coupling_eV": 3.43, "r²SCAN_gap_with_the_coupling_eV": 3.44, "valence_top_at": "Γ", "conduction_bottom_at": "near k = (0.45, 0, 0.45)", "valence_spin_splitting_meV": 0, "valence_spin_splitting_coefficient_α_eV_Å": 0, "conduction_spin_splitting_meV": 0, "conduction_spin_splitting_coefficient_α_eV_Å": 0}, "structure": {"cell": {"a": 5.65, "b": 14.051, "c": 5.612}, "sites": [["K", "4c", 0, 0.1085, 0.25], ["Li", "4c", 0, 0.7593, 0.25], ["Ba", "4c", 0, 0.3772, 0.25], ["H", "4c", 0, 0.575, 0.25], ["H", "4c", 0, 0.9057, 0.25], ["H", "8d", 0.25, 0.25, 0]], "relaxed_in": "r²SCAN", "starting_structure": "a calculated one from the Alexandria database"}, "ground_state": {"method": "r²SCAN", "program": "dft", "energy_above_hull_meV_per_atom": 34, "magnetic_order": "none"}, "notes_on_the_results": {"notes": ["Without the coupling, neither edge is a threefold level that lies clear of the other bands, so no split-off energy is given."]}, "run_times": {"this_property": ["r²SCAN+SOC single point with band energies (14 atoms, 48 k-points, with a search for the band edges over many further k-points): 9 s on 16 vCPUs (Intel Xeon)."]}}